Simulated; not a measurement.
{"case": "As in place of Si at the interface of CoSi₂(110) on Si(110)", "method": "The results below are calculated by density functional theory, and not measured. Each follows the name of its functional. The learned potential PET-MAD relaxed 232 starting structures. From its lowest and displacements of the best, r²SCAN in our DFT code (PAW, 500 eV, Gaussian smearing of 0.1 eV) relaxed 27 to 0.02 eV/Å on a shifted 3×3 k-mesh, and gave the listed sites' values on 6×5. The slab has a dipole correction. Its two ends are held, at the distance that PET-MAD's relaxation or else the clean cell gave, unless r²SCAN's stress across it was over 0.3 GPa and so reset that. HSE06, also in our DFT code, ran on the whole cell at r²SCAN's structures. Its value is its difference from r²SCAN on 4×3, added to r²SCAN's. Taking that on 3×3 instead moves the energies and shifts that are given by up to 0.01 eV. For 5 of HSE06's sites our DFT code warned that a state with a gap or unpaired electrons might lie lower, which wasn't pursued. Band edges are the bulk crystal's in the same functional, placed in the cell by the potential at its atoms. For the lower density, only each region's lowest site, and any undistorted rival of a distorted one, were relaxed again by r²SCAN in a wider cell, with spin where they had it and values on 3×3. The meshes leave a change of under about 0.03 eV between the densities unresolved. A site has spin only where a moment is given. Nothing has spin–orbit coupling.", "check_against_measurements": "This method failed its check against measurements: r²SCAN missed 14 segregation and partition energies at silicides and germanides by 0.46 eV (root mean square), against 0.28 eV for guessing zero, though nearly all of those rest on one study each and about half weren't at equilibrium. Its shifts at the lowest site missed 22 measured changes in the effective barrier, mostly at unknown densities of dopant, by 0.26 eV, against 0.29 eV for guessing no change, and had the right sign for only 11 of the 15 that were 0.1 eV or more. No measurement tested the segregation energy from the semiconductor's interior, which site is lowest, the barriers themselves, or any value in HSE06 or at the lower density.", "numerical_checks": "In 24 cases at contacts, r²SCAN single points in VASP came within 0.08 eV of our DFT code's for one segregation energy each and any shift, and a finer k-mesh moved those by up to 0.04 eV. A longer search found no lower site for that energy but for a form of Se in Si that only a dense sheet can take. A slab thinner by a fifth moved four dopants' energies at one contact by up to 0.07 eV from the semiconductor's interior and 0.13 eV from the metal's.", "limits": "This is one ordered interface at 0 K, with one dopant atom in each cell. It has no steps, dislocations, vacancies, clusters or second phases, which can dominate a real sample, and nothing tests whether so much of the dopant would dissolve.", "interface": "Calculated figures here are r²SCAN's, unless another method is named. CoSi₂ (fluorite type, space group Fm-3m, with a = 5.32 Å before straining) is laid with its (110) face on Si(110), and its [0 0 1] direction along the semiconductor's [0 0 1]. The semiconductor has r²SCAN's own lattice, and the contact is strained to fit it, by +2.4% both along that direction and across it. That leaves it under a mean tension of 4.4 GPa, which a relaxed film lacks. That stress lowers a dopant's energy inside the contact by about 0.14 eV for each 5 Å³ that it adds, and does the opposite for one that shrinks the crystal. The Si ends in a plane of 6 Si. The next plane has 6 Si and 3 Co, and the one over it 6 Si and 3 Co. The bonds from the semiconductor to the contact, up to 1.2 times the sum of the covalent radii, are 3 Si–Si of 2.34 Å and 3 Si–Co of 2.32 Å. The slab has 29 Å of the semiconductor under 15 Å of the contact. The contact's far face is held on the strained crystal's sites, and is bare. Hydrogen closes every bond of the semiconductor's far face. The learned potential PET-MAD searched over where each crystal ends and how the two lie, with single atoms of Co and Si added or removed, and r²SCAN relaxed 7 of its lowest structures. The lowest of those was taken. Short anneals with that potential then found no lower arrangement of the same atoms. The search may have missed a lower structure, and kept only abrupt ones, so any mixing or further reaction of the two crystals is left out. The structure wasn't compared with a measured one.", "definitions": "The segregation energy is that of the cell with As on the lowest site found at the interface, less that with it on the lowest found in one side's interior, both in place of Si. It is negative where the dopant prefers the interface, which reaches from about 5.1 Å under the boundary to 3.7 Å over it. The boundary is the height at which Si, below, meets CoSi₂. The energies in sites count from that lowest site at the interface. Every cell is neutral and has one dopant, so in an interior too the dopants form a sheet. Its carriers can pass to the other side, 1 to 2 nm away, so that reference isn't a bulk crystal's at a set Fermi level. The shift is the doped cell's barrier for electrons less the clean cell's, from the electrostatic potential at the deep atoms of each side, so that it includes any band bending in the first 1 to 2 nm. The barrier for holes changes by as much the other way. A barrier lies between the Fermi level and a band edge of bulk Si, and is negative where the Fermi level is in that band. As was also tried in place of Co or as an interstitial, with DFT only where the potential put that near the lowest. Sites that replace different atoms are compared at the chemical potentials that the crystals Si and CoSi₂ set.", "warnings": ["In r²SCAN the fit leaves CoSi₂ under a mean tension of 4.4 GPa, which can move a misfitting dopant's energy there by tenths of an eV from a relaxed film's.", "Some of these results are doubtful; see the notes after them."], "dopant_density_in_1e14_per_cm2": 1.59, "segregation_energy_eV": {"from the interior of Si": {"r2SCAN": -0.56, "HSE06": -0.68}, "from the interior of CoSi₂": {"r2SCAN": -0.71, "HSE06": -0.58}}, "electron_barrier_shift_eV": {"r2SCAN": -0.15, "HSE06": -0.2}, "lowest_site_at_the_interface": {"relaxed_in": "r2SCAN", "place": "the first atomic layer of Si", "sort": "in place of Si", "height_over_the_boundary_A": -1.1, "neighbours": "4 Si at 2.39 to 2.49 Å", "replaces_atom": 89}, "partition_energy_eV": {"inside CoSi₂ less inside Si": {"r2SCAN": 0.15, "HSE06": -0.09}}, "barriers_eV": {"r2SCAN": {"clean": {"for electrons": 0.33, "for holes": 0.45}, "doped": {"for electrons": 0.18, "for holes": 0.6}}, "HSE06": {"clean": {"for electrons": 0.45, "for holes": 0.7}, "doped": {"for electrons": 0.25, "for holes": 0.9}}}, "at_a_lower_density_in_r2SCAN": {"dopant_density_in_1e14_per_cm2": 0.8, "segregation_energy_eV": {"from the interior of Si": -0.56, "from the interior of CoSi₂": -0.72}, "electron_barrier_shift_eV": -0.08, "neighbours_at_the_interface": "4 Si at 2.38 to 2.49 Å"}, "sites": [{"relaxed_in": "r2SCAN", "place": "the interior of Si", "sort": "in place of Si", "height_over_the_boundary_A": -16.4, "neighbours": "4 Si at 2.42 to 2.43 Å", "replaces_atom": 45, "counts_as_the_interface": false, "energy_eV": {"r2SCAN": 0.56, "HSE06": 0.68}, "raises_the_upper_ends_levels_against_the_lowers_by_eV": {"r2SCAN": 0.39}}, {"relaxed_in": "r2SCAN", "place": "the fifth atomic layer of Si", "sort": "in place of Si", "height_over_the_boundary_A": -8.7, "neighbours": "4 Si at 2.42 to 2.43 Å", "replaces_atom": 53, "counts_as_the_interface": false, "energy_eV": {"r2SCAN": 0.49}, "raises_the_upper_ends_levels_against_the_lowers_by_eV": {"r2SCAN": 0.32}}, {"relaxed_in": "r2SCAN", "place": "the third atomic layer of Si", "sort": "in place of Si", "height_over_the_boundary_A": -4.8, "neighbours": "4 Si at 2.42 to 2.45 Å", "replaces_atom": 86, "counts_as_the_interface": true, "energy_eV": {"r2SCAN": 0.33, "HSE06": 0.4}, "electron_barrier_shift_eV": {"r2SCAN": -0.32, "HSE06": -0.44}}, {"relaxed_in": "r2SCAN", "place": "the second atomic layer of Si", "sort": "in place of Si", "height_over_the_boundary_A": -3.0, "neighbours": "4 Si at 2.41 to 2.42 Å", "replaces_atom": 88, "counts_as_the_interface": true, "energy_eV": {"r2SCAN": 0.18}, "electron_barrier_shift_eV": {"r2SCAN": -0.28}}, {"relaxed_in": "r2SCAN", "place": "the second atomic layer of Si", "sort": "in place of Si", "height_over_the_boundary_A": -2.9, "neighbours": "4 Si at 2.41 to 2.45 Å", "replaces_atom": 87, "counts_as_the_interface": true, "energy_eV": {"r2SCAN": 0.2}, "electron_barrier_shift_eV": {"r2SCAN": -0.29}}, {"relaxed_in": "r2SCAN", "place": "the first atomic layer of Si", "sort": "in place of Si", "height_over_the_boundary_A": -1.1, "neighbours": "4 Si at 2.39 to 2.49 Å", "replaces_atom": 89, "counts_as_the_interface": true, "energy_eV": {"r2SCAN": 0.0, "HSE06": 0.0}, "electron_barrier_shift_eV": {"r2SCAN": -0.15, "HSE06": -0.2}}, {"relaxed_in": "r2SCAN", "place": "the first atomic layer of Si", "sort": "in place of Si", "height_over_the_boundary_A": -1.0, "neighbours": "1 Co at 2.40 Å and 3 Si at 2.40 to 2.47 Å", "replaces_atom": 90, "counts_as_the_interface": true, "energy_eV": {"r2SCAN": 0.1, "HSE06": 0.14}, "electron_barrier_shift_eV": {"r2SCAN": -0.09, "HSE06": -0.13}}, {"relaxed_in": "r2SCAN", "place": "the interior of CoSi₂", "sort": "in place of Si", "height_over_the_boundary_A": 8.3, "neighbours": "4 Co at 2.31 to 2.33 Å", "replaces_atom": 134, "counts_as_the_interface": false, "energy_eV": {"r2SCAN": 0.71, "HSE06": 0.58}}, {"relaxed_in": "r2SCAN", "place": "the interior of CoSi₂", "sort": "in place of Co", "height_over_the_boundary_A": 10.1, "neighbours": "8 Si at 2.54 to 2.60 Å", "replaces_atom": 136, "counts_as_the_interface": false, "energy_eV": {"r2SCAN": 0.9}}], "change_in_an_electrons_potential_energy": {"about": "In r²SCAN, with the dopant on that lowest site: the median over the other atoms in slices of 4 Å, against the deep atoms of Si.", "height_over_the_boundary_A": [-30, -26, -21, -17, -13, -10, -6, -2, 2, 6, 10, 15], "eV": [0.0, 0.0, 0.0, 0.0, 0.0, 0.0, 0.0, 0.03, 0.12, 0.14, 0.15, 0.15]}, "structures": {"about": "Cartesian positions in Å, both relaxed in r²SCAN. The doped one has the lowest site at the interface, and began from PET-MAD's relaxed structure. Atoms count from 1.", "cell": [[3.8496, 5.4442, 0.0], [-7.6993, 5.4442, 0.0], [0.0, 0.0, 59.6673]], "boundary_z": 37.56, "held_atoms": [1, 2, 3, 4, 13, 14, 15, 16, 25, 26, 27, 28, 37, 38, 39, 40, 41, 42, 142, 143, 144, 145, 146, 147, 160, 161, 162, 163, 164, 165, 178, 179, 180, 181, 182, 183], "clean": ["Si -1.931 8.171 7.786", "Si -3.855 4.066 7.786", "Si -3.855 5.439 9.695", "Si -1.931 6.798 9.695", "Si -1.931 8.159 11.618", "Si -3.856 4.076 11.617", "Si -3.856 5.435 13.541", "Si -1.931 6.797 13.541", "Si -1.932 8.156 15.465", "Si -3.856 4.073 15.465", "Si -3.857 5.433 17.390", "Si -1.932 6.794 17.390", "Si 1.919 2.726 7.786", "Si -3.856 9.510 7.786", "Si 3.844 5.439 9.695", "Si -5.780 6.798 9.695", "Si 1.919 2.715 11.618", "Si -3.856 9.520 11.617", "Si 3.843 5.435 13.541", "Si -5.781 6.797 13.541", "Si 1.918 2.712 15.465", "Si -3.856 9.518 15.465", "Si 3.842 5.433 17.390", "Si -5.782 6.794 17.390", "Si -1.930 2.726 7.786", "Si -0.006 4.066 7.786", "Si -0.006 5.439 9.695", "Si 1.919 6.798 9.695", "Si -1.931 2.715 11.617", "Si -0.006 4.075 11.617", "Si -0.007 5.435 13.541", "Si 1.918 6.797 13.540", "Si -1.932 2.712 15.465", "Si -0.007 4.073 15.465", "Si -0.007 5.433 17.390", "Si 1.918 6.794 17.390", "H -1.930 7.303 6.570", "H -3.856 4.933 6.570", "H -5.779 7.303 6.570", "H -3.856 10.378 6.570", "H -1.930 1.859 6.569", "H -0.006 4.934 6.570", "Si -1.933 8.154 19.315", "Si -3.857 4.071 19.314", "Si -3.858 5.431 21.239", "Si -1.933 6.792 21.240", "Si -1.933 8.152 23.165", "Si -3.858 4.069 23.162", "Si -3.859 5.429 25.087", "Si -1.934 6.790 25.090", "Si -1.934 8.149 27.016", "Si -3.859 4.066 27.010", "Si -3.859 5.426 28.933", "Si -1.934 6.787 28.943", "Si -1.935 8.147 30.871", "Si -3.859 4.063 30.853", "Si 1.917 2.710 19.315", "Si -3.857 9.515 19.314", "Si 3.841 5.431 21.239", "Si -5.782 6.792 21.240", "Si 1.916 2.708 23.165", "Si -3.858 9.513 23.162", "Si 3.841 5.429 25.087", "Si -5.783 6.790 25.090", "Si 1.915 2.705 27.016", "Si -3.859 9.511 27.010", "Si 3.840 5.426 28.933", "Si -5.784 6.787 28.943", "Si 1.915 2.703 30.871", "Si -3.859 9.507 30.853", "Si -1.933 2.710 19.315", "Si -0.008 4.071 19.314", "Si -0.008 5.431 21.239", "Si 1.917 6.792 21.240", "Si -1.933 2.708 23.165", "Si -0.008 4.069 23.162", "Si -0.009 5.429 25.087", "Si 1.916 6.790 25.090", "Si -1.934 2.705 27.016", "Si -0.009 4.066 27.010", "Si -0.010 5.426 28.933", "Si 1.915 6.787 28.943", "Si -1.935 2.703 30.871", "Si -0.010 4.063 30.853", "Si -3.861 5.427 32.769", "Si -1.935 6.786 32.802", "Si -1.937 8.145 34.738", "Si -3.861 4.051 34.671", "Si -3.864 5.401 36.583", "Si -1.937 6.866 36.732", "Si -3.852 9.702 38.624", "Co -1.927 8.334 38.517", "Si -3.853 7.217 38.647", "Co -3.852 5.763 40.330", "Si -5.778 4.417 40.329", "Si -5.775 7.059 40.430", "Co -1.929 8.495 42.187", "Si -3.858 7.157 42.209", "Si -3.851 9.812 42.200", "Si 3.839 5.427 32.769", "Si -5.785 6.786 32.802", "Si 1.913 2.701 34.737", "Si -3.861 9.495 34.671", "Si -3.865 10.845 36.583", "Si -5.787 6.866 36.732", "Si -0.002 4.258 38.624", "Co 1.922 2.890 38.517", "Si -0.003 1.773 38.647", "Co -0.002 0.319 40.330", "Si 1.921 4.417 40.329", "Si -1.925 1.615 40.430", "Co 1.920 3.050 42.187", "Si -0.008 1.713 42.209", "Si -0.002 4.367 42.200", "Si -0.011 5.427 32.769", "Si 1.914 6.786 32.802", "Si -1.937 2.701 34.737", "Si -0.012 4.051 34.671", "Si -0.015 5.401 36.582", "Si -1.938 1.421 36.732", "Si -3.852 4.258 38.624", "Co -1.927 2.890 38.517", "Si -0.003 7.217 38.647", "Co -0.002 5.763 40.330", "Si -1.928 4.417 40.329", "Si -1.926 7.059 40.430", "Co -1.929 3.050 42.187", "Si -0.008 7.157 42.209", "Si -3.851 4.367 42.200", "Co -0.007 5.763 44.041", "Si -1.934 4.454 44.033", "Si -1.929 7.079 44.030", "Co -1.931 3.039 45.856", "Si -0.009 7.176 45.861", "Si -3.854 4.348 45.863", "Co -0.009 5.762 47.708", "Si -1.936 4.451 47.682", "Si -1.931 7.069 47.681", "Co -1.935 3.035 49.510", "Si -0.013 7.189 49.512", "Si -3.857 4.328 49.501", "Co -0.012 5.755 51.332", "Si -1.937 4.436 51.332", "Si -1.937 7.074 51.332", "Co -1.938 3.033 53.167", "Si -0.013 7.158 53.167", "Si -3.863 4.352 53.167", "Co -0.007 0.319 44.040", "Si 1.915 4.454 44.033", "Si -1.929 1.635 44.030", "Co 1.919 3.039 45.857", "Si -0.008 1.732 45.861", "Si -0.005 4.348 45.863", "Co -0.009 0.318 47.708", "Si 1.913 4.451 47.682", "Si -1.931 1.625 47.681", "Co 1.914 3.035 49.510", "Si -0.013 1.745 49.512", "Si -0.007 4.328 49.501", "Co -0.012 0.311 51.332", "Si 1.913 4.436 51.332", "Si -1.937 1.630 51.332", "Co 1.912 3.033 53.167", "Si -0.013 1.714 53.167", "Si -0.013 4.352 53.167", "Co -3.856 5.763 44.041", "Si -5.784 4.454 44.033", "Si -5.779 7.079 44.030", "Co -1.931 8.483 45.856", "Si -3.858 7.176 45.861", "Si -3.855 9.793 45.863", "Co -3.858 5.762 47.708", "Si -5.786 4.451 47.682", "Si -5.780 7.069 47.681", "Co -1.935 8.480 49.510", "Si -3.863 7.190 49.512", "Si -3.857 9.772 49.501", "Co -3.862 5.755 51.332", "Si -5.787 4.436 51.332", "Si -5.787 7.074 51.332", "Co -1.938 8.477 53.167", "Si -3.863 7.158 53.167", "Si -3.863 9.796 53.167"], "doped": ["Si -1.931 8.171 7.742", "Si -3.855 4.066 7.742", "Si -3.855 5.439 9.651", "Si -1.931 6.798 9.651", "Si -1.931 8.161 11.573", "Si -3.856 4.077 11.573", "Si -3.856 5.439 13.496", "Si -1.931 6.800 13.497", "Si -1.932 8.161 15.421", "Si -3.857 4.078 15.421", "Si -3.857 5.439 17.345", "Si -1.932 6.801 17.346", "Si 1.919 2.726 7.742", "Si -3.855 9.510 7.742", "Si 3.844 5.439 9.651", "Si -5.780 6.798 9.651", "Si 1.919 2.716 11.573", "Si -3.856 9.521 11.573", "Si 3.843 5.439 13.496", "Si -5.781 6.800 13.497", "Si 1.918 2.717 15.421", "Si -3.857 9.523 15.421", "Si 3.842 5.439 17.345", "Si -5.782 6.801 17.346", "Si -1.930 2.726 7.742", "Si -0.006 4.066 7.742", "Si -0.006 5.439 9.651", "Si 1.919 6.798 9.651", "Si -1.931 2.716 11.573", "Si -0.006 4.077 11.573", "Si -0.007 5.439 13.496", "Si 1.918 6.800 13.497", "Si -1.932 2.717 15.421", "Si -0.007 4.078 15.421", "Si -0.008 5.440 17.345", "Si 1.917 6.801 17.346", "H -1.930 7.303 6.526", "H -3.856 4.933 6.526", "H -5.779 7.303 6.526", "H -3.856 10.378 6.526", "H -1.930 1.859 6.525", "H -0.006 4.934 6.526", "Si -1.933 8.162 19.270", "Si -3.857 4.079 19.270", "Si -3.858 5.441 21.194", "Si -1.933 6.802 21.195", "Si -1.934 8.163 23.120", "Si -3.858 4.080 23.118", "Si -3.859 5.442 25.042", "Si -1.934 6.803 25.045", "Si -1.935 8.164 26.970", "Si -3.859 4.081 26.966", "Si -3.860 5.443 28.887", "Si -1.934 6.804 28.896", "Si -1.937 8.165 30.823", "Si -3.859 4.078 30.807", "Si 1.917 2.718 19.270", "Si -3.857 9.524 19.270", "Si 3.841 5.441 21.194", "Si -5.783 6.802 21.195", "Si 1.916 2.719 23.120", "Si -3.858 9.525 23.119", "Si 3.840 5.442 25.042", "Si -5.783 6.803 25.045", "Si 1.915 2.721 26.970", "Si -3.859 9.526 26.966", "Si 3.840 5.443 28.889", "Si -5.784 6.805 28.896", "Si 1.915 2.722 30.822", "Si -3.860 9.527 30.811", "Si -1.933 2.718 19.271", "Si -0.008 4.079 19.270", "Si -0.008 5.441 21.195", "Si 1.917 6.802 21.196", "Si -1.934 2.719 23.121", "Si -0.009 4.081 23.119", "Si -0.009 5.442 25.043", "Si 1.916 6.803 25.047", "Si -1.934 2.720 26.973", "Si -0.009 4.082 26.968", "Si -0.009 5.443 28.891", "Si 1.916 6.805 28.900", "Si -1.933 2.721 30.829", "Si -0.009 4.083 30.813", "Si -3.863 5.454 32.718", "Si -1.931 6.803 32.752", "Si -1.955 8.158 34.688", "Si -3.858 4.028 34.584", "As -3.866 5.430 36.513", "Si -1.892 6.927 36.706", "Si -3.854 9.732 38.594", "Co -1.928 8.318 38.513", "Si -3.859 7.269 38.723", "Co -3.860 5.751 40.313", "Si -5.790 4.411 40.324", "Si -5.788 7.056 40.440", "Co -1.934 8.494 42.186", "Si -3.861 7.152 42.209", "Si -3.856 9.808 42.203", "Si 3.838 5.446 32.728", "Si -5.790 6.808 32.754", "Si 1.913 2.724 34.683", "Si -3.867 9.527 34.639", "Si -3.869 10.879 36.553", "Si -5.834 6.933 36.699", "Si -0.006 4.275 38.600", "Co 1.919 2.881 38.505", "Si -0.018 1.792 38.675", "Co -0.007 0.313 40.327", "Si 1.917 4.410 40.322", "Si -1.931 1.615 40.445", "Co 1.918 3.049 42.187", "Si -0.012 1.712 42.213", "Si -0.002 4.362 42.206", "Si -0.007 5.445 32.732", "Si 1.915 6.808 32.761", "Si -1.918 2.710 34.709", "Si -0.007 4.081 34.643", "Si -0.009 5.431 36.557", "Si -1.939 1.461 36.720", "Si -3.859 4.251 38.618", "Co -1.937 2.898 38.533", "Si 0.004 7.222 38.667", "Co -0.003 5.756 40.332", "Si -1.926 4.415 40.331", "Si -1.921 7.049 40.443", "Co -1.931 3.055 42.193", "Si -0.008 7.161 42.212", "Si -3.855 4.365 42.201", "Co -0.008 5.764 44.038", "Si -1.937 4.454 44.040", "Si -1.932 7.077 44.029", "Co -1.933 3.036 45.858", "Si -0.010 7.174 45.862", "Si -3.857 4.348 45.862", "Co -0.010 5.760 47.708", "Si -1.937 4.451 47.681", "Si -1.932 7.067 47.683", "Co -1.937 3.036 49.508", "Si -0.015 7.187 49.513", "Si -3.859 4.327 49.501", "Co -0.012 5.755 51.332", "Si -1.937 4.436 51.332", "Si -1.937 7.074 51.332", "Co -1.938 3.033 53.167", "Si -0.013 7.158 53.167", "Si -3.863 4.352 53.167", "Co -0.009 0.318 44.040", "Si 1.913 4.450 44.036", "Si -1.931 1.632 44.031", "Co 1.916 3.036 45.856", "Si -0.010 1.731 45.861", "Si -0.007 4.349 45.861", "Co -0.010 0.316 47.707", "Si 1.912 4.450 47.680", "Si -1.932 1.622 47.684", "Co 1.913 3.036 49.509", "Si -0.015 1.744 49.512", "Si -0.009 4.327 49.501", "Co -0.012 0.311 51.332", "Si 1.913 4.436 51.332", "Si -1.937 1.630 51.332", "Co 1.912 3.033 53.167", "Si -0.013 1.714 53.167", "Si -0.013 4.352 53.167", "Co -3.860 5.762 44.038", "Si -5.788 4.451 44.035", "Si -5.782 7.077 44.029", "Co -1.933 8.480 45.856", "Si -3.860 7.174 45.861", "Si -3.857 9.791 45.862", "Co -3.860 5.761 47.708", "Si -5.787 4.450 47.681", "Si -5.782 7.066 47.683", "Co -1.937 8.480 49.509", "Si -3.864 7.188 49.513", "Si -3.859 9.772 49.501", "Co -3.862 5.755 51.332", "Si -5.787 4.436 51.332", "Si -5.787 7.074 51.332", "Co -1.938 8.477 53.167", "Si -3.863 7.158 53.167", "Si -3.863 9.796 53.167"]}, "notes_on_the_results": {"warnings": ["On some of the other sites r²SCAN's Fermi level reaches a band edge, which limits their shifts."]}, "run_times": ["r²SCAN relaxation in our DFT code, 33 runs (183 to 366 atoms): 172 to 633 s each on 16 vCPUs (AMD EPYC).", "search of the dopant's sites with the learned potential PET-MAD (183 atoms): 552 s on 16 vCPUs (Intel Xeon).", "r²SCAN single point in our DFT code, 28 runs (2 to 183 atoms): 3 to 1,304 s each on 16 vCPUs (AMD EPYC).", "run in our DFT code that needed a larger machine (183 atoms): 642 s on 16 vCPUs (AMD EPYC).", "r²SCAN single point in our DFT code, 5 runs (183 to 366 atoms): 238 to 666 s each on 32 vCPUs (AMD EPYC).", "HSE06 single point in our DFT code, 12 runs (183 atoms): 362 to 519 s each on 32 vCPUs (AMD EPYC).", "r²SCAN relaxation in our DFT code, 3 runs (366 atoms): 315 to 472 s each on 32 vCPUs (AMD EPYC).", "r²SCAN band edges of a bulk crystal in our DFT code, 2 runs (2 atoms): 5 s each on 16 vCPUs (AMD EPYC).", "HSE06 band edges of a bulk crystal in our DFT code (2 atoms): 7 s on 16 vCPUs (AMD EPYC)."]}